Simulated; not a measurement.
{"property": "binding energies and charge levels of a defect pair", "host": "4H-SiC", "formula": "SiC", "space_group": "P6_3mc", "defect": "Ge on a site of Si next to an interstitial C", "symbol": "Ge_Si–C_i", "method": "The defects' values and the gaps are calculated by DFT, and not measured. The main ones are the hybrid HSE06's, with r²SCAN's beside them where those were obtained. The program is the DFT code, a plane-wave PAW code, at 420 eV, with one mean-value k-point in each supercell. In every functional the cell is held at r²SCAN's lattice, and the host's sites and the distances between them are r²SCAN's. At each charge r²SCAN relaxed many starts in the small cell (sites, bonds made or broken, spins and random moves), and the best of those in the main cell. HSE06 then relaxed the best few at the charges that might be stable, with further starts where a carrier might settle on one atom. In the main cell the lowest states' energies add r²SCAN's change from that k-point to a 2×2×2 mesh. Charged cells have Kumagai and Oba's correction (Phys. Rev. B 89, 195205), by our own code, with the static permittivity. Band edges are the perfect crystal's in the same functional, a hybrid's from a coarse mesh plus r²SCAN's change to a fine one, and they aren't shifted to the measured gap. As a check of the size, r²SCAN's lowest structures were relaxed again in the large cell. There is no spin–orbit coupling, dispersion term or vibrational energy. Each run's spin is collinear and fixed. Open shells with no net spin were tried only on dangling bonds in a covalent crystal, or where some moments had turned over by themselves. Holes on separate anions were mostly tried only with parallel spins, so their net spin is undecided.", "known_error": "Against 60 measured levels of pairs, most of them in Si and none a deep one in an oxide, this method's HSE06 missed by 0.09 eV on average and by at most 0.42, so close levels or spins may be in the wrong order, and 14 of the 60 came out metastable or at or beyond a band's edge. Against 18 measured binding energies HSE06 missed by 0.21 eV on average and by at most 0.74, nearly always binding too strongly. Other functionals' values weren't checked against measurements. Levels in wide-gap oxides and nitrides are probably less sure, since they move with the share of exact exchange. The large cell moved about 95% of r²SCAN's levels and bindings by 0.09 eV or less, though it tends to move a layered host's further. Searching 61 defects again, with three times the random moves, found a lower state in HSE06 for 5 of them, by 0.2 to 0.5 eV, and at 7 of 183 stable charges.", "definitions": "The two parts are nearest neighbours of their kinds of site, and an interstitial lies beside its partner or on an atom beside it. A binding energy is the separate parts' energy less the pair's, so it's positive where they attract. At a fixed charge the parts share it in the cheapest way that their counted states allow, which may leave a hole (h⁺) or an electron (e⁻) to the crystal. At a given Fermi level each has its own stable charge, and electrons come and go at that level. A neutral defect is the lowest of its neutral state and its charged ones with their carriers given to the crystal, at the band's edge or self-trapped. Each charge has the lowest sites, shape and spin that were found for it, so a level may join states on unlike sites. Levels are thermodynamic. Stable charges, structures and unlabelled values are HSE06's. A level at or just beyond an edge is of a localised state, and may lie inside the real gap, above all where HSE06's is too narrow. Another functional's values are for the same charges, from its own valence band, and may lie outside its own gap. They're left out where no such state was obtained in it, or its lowest isn't counted. A state isn't counted if a carrier has over 30% of its weight spread on the far half of the atoms, so shallow, hydrogen-like levels are missing, and such a donor or acceptor shows as charged across the gap. Nor is one in which the host breaks down at an extreme charge, by joining its anions with more holes than the parts bring or by further atoms leaving their sites, though most that have a milder charge's shape do count, as do most pairs with v_O at +2. Such states weren't searched in full. A state's energy is its cell's less the perfect cell's, with its electrons exchanged at the valence band's top and no reservoir for its atoms. Its nearest atoms are in Å from its middle. An atom's moment is the spin in its share of the cell, which can be a neighbour's dangling bond's. A small v is a vacancy.", "notes_with_values_in_HSE06_unless_they_name_another_method": ["Some of these results are doubtful; see the notes after them."], "band_gap_eV": {"HSE06": 3.14, "r2SCAN": 2.6}, "binding_energies": {"at_fixed_charge": [{"reaction": "Ge_Si(0) + C_i(+2) → Ge_Si–C_i(+2)", "binding_eV": {"HSE06": -0.1, "r2SCAN": -0.11, "r2SCAN_in_the_large_cell": -0.11}}, {"reaction": "Ge_Si(0) + C_i(+1) → Ge_Si–C_i(+1)", "binding_eV": {"HSE06": -0.18, "r2SCAN": -0.18, "r2SCAN_in_the_large_cell": -0.17}}, {"reaction": "Ge_Si(0) + C_i(0) → Ge_Si–C_i(0)", "binding_eV": {"HSE06": -0.28, "r2SCAN": -0.28, "r2SCAN_in_the_large_cell": -0.27}}, {"reaction": "Ge_Si(0) + C_i(-1) → Ge_Si–C_i(-1)", "binding_eV": {"HSE06": -0.13, "r2SCAN": -0.17, "r2SCAN_in_the_large_cell": -0.1}}, {"reaction": "Ge_Si(0) + C_i(-2) → Ge_Si–C_i(-2)", "binding_eV": {"HSE06": -0.2, "r2SCAN": -0.19, "r2SCAN_in_the_large_cell": -0.22}}], "by_fermi_level_in_HSE06": [{"fermi_level": "the valence band's top", "reaction": "Ge_Si(0) + C_i(+2) → Ge_Si–C_i(+2)", "binding_eV": {"HSE06": -0.1}}, {"fermi_level": "mid-gap", "reaction": "Ge_Si(0) + C_i(0) → Ge_Si–C_i(+1) + e⁻", "binding_eV": {"HSE06": -0.18}}, {"fermi_level": "the conduction band's bottom", "reaction": "Ge_Si(0) + C_i(-2) → Ge_Si–C_i(-2)", "binding_eV": {"HSE06": -0.2}}], "between_neutral_defects_in_HSE06": {"binding_eV": {"HSE06": -0.28}, "with_their_carriers_in_the_crystal": []}}, "stable_charges_in_HSE06": [2, 1, 0, -1, -2], "charge_transition_levels": [{"transition": "(+2/+1)", "above_valence_band_eV": {"HSE06": 1.07, "r2SCAN": 0.7, "r2SCAN_in_the_large_cell": 0.69}, "below_conduction_band_in_HSE06_eV": 2.07}, {"transition": "(+1/0)", "above_valence_band_eV": {"HSE06": 1.67, "r2SCAN": 1.25, "r2SCAN_in_the_large_cell": 1.21}, "below_conduction_band_in_HSE06_eV": 1.47}, {"transition": "(0/-1)", "above_valence_band_eV": {"HSE06": 2.39, "r2SCAN": 2.08, "r2SCAN_in_the_large_cell": 2.06}, "below_conduction_band_in_HSE06_eV": 0.75}, {"transition": "(-1/-2)", "above_valence_band_eV": {"HSE06": 2.84, "r2SCAN": 2.42, "r2SCAN_in_the_large_cell": 2.39}, "below_conduction_band_in_HSE06_eV": 0.3}], "parts_alone": {"Ge_Si": {"stable_charges_in_HSE06": [0], "charge_transition_levels": []}, "C_i": {"stable_charges_in_HSE06": [2, 1, 0, -1, -2], "charge_transition_levels": [{"transition": "(+2/+1)", "above_valence_band_eV": {"HSE06": 0.99, "r2SCAN": 0.63, "r2SCAN_in_the_large_cell": 0.63}, "below_conduction_band_in_HSE06_eV": 2.15}, {"transition": "(+1/0)", "above_valence_band_eV": {"HSE06": 1.56, "r2SCAN": 1.15, "r2SCAN_in_the_large_cell": 1.11}, "below_conduction_band_in_HSE06_eV": 1.58}, {"transition": "(0/-1)", "above_valence_band_eV": {"HSE06": 2.54, "r2SCAN": 2.18, "r2SCAN_in_the_large_cell": 2.23}, "below_conduction_band_in_HSE06_eV": 0.6}, {"transition": "(-1/-2)", "above_valence_band_eV": {"HSE06": 2.78, "r2SCAN": 2.41, "r2SCAN_in_the_large_cell": 2.27}, "below_conduction_band_in_HSE06_eV": 0.36}]}}, "states": [{"method": "HSE06, with r²SCAN's change to the finer mesh in its energy", "charge": 4, "stable_for_fermi_levels_eV": null, "net_spin_μB": 0, "structure": "One Ge lies on a 4-fold site of Si, with 4 C at 1.90 to 2.41 Å. One C lies between the sites, with 3 C at 1.46 to 1.48 Å and 3 Si at 2.13 to 2.16 Å. Those two atoms are 3.83 Å apart.", "energy_eV": {"HSE06": -3904.022}, "of_which_Kumagai_Oba_correction_eV": 2.909}, {"method": "HSE06, with r²SCAN's change to the finer mesh in its energy", "charge": 3, "stable_for_fermi_levels_eV": null, "net_spin_μB": 1, "structure": "One Ge lies on a 4-fold site of Si, with 4 C at 1.91 to 2.28 Å. One C lies between the sites, with 3 C at 1.53 to 1.55 Å and 3 Si at 2.11 to 2.15 Å. Those two atoms are 3.76 Å apart. Its largest moments, in μB, are 0.41 on C.", "energy_eV": {"HSE06": -3904.064}, "of_which_Kumagai_Oba_correction_eV": 1.727}, {"method": "HSE06, with r²SCAN's change to the finer mesh in its energy", "charge": 2, "stable_for_fermi_levels_eV": [0.0, 1.07], "net_spin_μB": 0, "structure": "One Ge lies 0.30 Å from a 4-fold site of Si, with 4 C at 1.91 to 2.00 Å. One C lies 0.64 Å from a 4-fold site of C, with 1 C at 1.25 Å and 2 Si at 1.88 Å. Those two atoms are 2.61 Å apart. Of the host's other atoms, these have drawn apart: Si–C from 1.89 to 2.61 Å and Si–C from 1.89 to 2.61 Å.", "energy_eV": {"HSE06": -3904.982}, "of_which_Kumagai_Oba_correction_eV": 0.863, "nearest_atoms": ["C -1.12 -0.65 -0.16", "Ge 1.12 0.65 0.16", "C -0.31 -0.17 -0.98", "Si -0.72 -2.44 0.24", "Si -2.48 0.60 0.24", "C 2.52 -0.43 -0.57", "C 0.88 2.40 -0.57", "C 0.86 0.50 2.06"], "next_state_found": {"method": "HSE06, with r²SCAN's change to the finer mesh in its energy", "higher_by_eV": {"HSE06": 0.17}, "net_spin_μB": 0, "structure": "One Ge lies on a 4-fold site of Si, with 5 C at 1.91 to 2.43 Å. One C lies 0.73 Å from a 4-fold site of C, with 1 C at 1.24 Å and 1 Si at 1.76 Å. Those two atoms are 2.43 Å apart. Of the host's other atoms, these have drawn apart: Si–C from 1.89 to 2.99 Å."}}, {"method": "HSE06, with r²SCAN's change to the finer mesh in its energy", "charge": 1, "stable_for_fermi_levels_eV": [1.07, 1.67], "net_spin_μB": 1, "structure": "One Ge lies on a 4-fold site of Si, with 4 C at 1.91 to 1.95 Å. One C lies 0.68 Å from a 4-fold site of C, with 1 C at 1.30 Å and 2 Si at 1.82 to 1.83 Å. Those two atoms are 2.61 Å apart. Of the host's other atoms, these have drawn apart: Si–C from 1.89 to 2.58 Å and C–Si from 1.89 to 2.59 Å. Its largest moments, in μB, are 0.38 on C and 0.29 on C.", "energy_eV": {"HSE06": -3903.915}, "of_which_Kumagai_Oba_correction_eV": 0.266, "nearest_atoms": ["C -1.11 -0.67 -0.12", "Ge 1.11 0.67 0.12", "C -0.24 -0.16 -0.95", "Si -0.74 -2.43 0.20", "Si -2.39 0.56 0.28", "C 0.94 2.45 -0.56", "C 2.54 -0.42 -0.56", "C 0.88 0.50 2.05"]}, {"method": "HSE06, with r²SCAN's change to the finer mesh in its energy", "charge": 0, "stable_for_fermi_levels_eV": [1.67, 2.39], "net_spin_μB": 2, "structure": "One Ge lies on a 4-fold site of Si, with 4 C at 1.85 to 1.95 Å. One C lies 0.71 Å from a 4-fold site of C, with 1 C at 1.35 Å and 2 Si at 1.78 Å. Those two atoms are 2.65 Å apart. Of the host's other atoms, these have drawn apart: Si–C from 1.88 to 2.59 Å and C–Si from 1.88 to 2.56 Å. Its largest moments, in μB, are 0.66 on C and 0.65 on C.", "energy_eV": {"HSE06": -3902.249}, "of_which_Kumagai_Oba_correction_eV": 0, "nearest_atoms": ["Ge 0.01 1.32 0.13", "C -0.01 -1.32 -0.13", "C 0.01 -0.21 -0.91", "Si -1.68 -1.79 0.26", "Si 1.66 -1.77 0.26", "C -1.63 2.07 -0.53", "C 1.64 2.09 -0.53", "C 0.00 1.06 2.07", "Si 0.00 -0.59 -2.63"], "next_state_found": {"method": "HSE06, with r²SCAN's change to the finer mesh in its energy", "higher_by_eV": {"HSE06": 0.05}, "net_spin_μB": 2, "structure": "One Ge lies on a 4-fold site of Si, with 4 C at 1.86 to 1.96 Å. One C lies 0.73 Å from a 4-fold site of C, with 1 C at 1.36 Å and 2 Si at 1.78 Å. Those two atoms are 2.57 Å apart. Of the host's other atoms, these have drawn apart: Si–C from 1.89 to 2.57 Å and C–Si from 1.89 to 2.57 Å. Its largest moments, in μB, are 0.69 on C and 0.63 on C."}}, {"method": "HSE06, with r²SCAN's change to the finer mesh in its energy", "charge": -1, "stable_for_fermi_levels_eV": [2.39, 2.84], "net_spin_μB": 1, "structure": "One C lies between the sites, with 1 C at 1.40 Å and 3 Si at 1.72 to 2.19 Å. One Ge lies on a 4-fold site of Si, with 4 C at 1.89 to 1.96 Å. Those two atoms are 2.91 Å apart. Of the host's other atoms, these have drawn apart: Si–C from 1.89 to 2.83 Å. Its largest moments, in μB, are 0.49 on C and 0.11 on C.", "energy_eV": {"HSE06": -3899.856}, "of_which_Kumagai_Oba_correction_eV": 0.063, "nearest_atoms": ["C -0.01 -0.27 1.43", "Ge 0.01 0.27 -1.43", "C 0.03 0.70 0.42", "Si 0.00 -1.99 1.33", "C 0.01 2.11 -2.06", "Si 0.01 0.11 3.34", "C 1.60 -0.71 -2.01", "C -1.58 -0.71 -2.00", "Si -1.58 1.24 1.16", "Si 1.62 1.26 1.15", "C 0.01 -1.84 3.22"], "next_state_found": {"method": "HSE06, with r²SCAN's change to the finer mesh in its energy", "higher_by_eV": {"HSE06": 0.11}, "net_spin_μB": 1, "structure": "One C lies between the sites, with 1 C at 1.41 Å, 3 Si at 1.72 to 2.13 Å and 1 Ge at 2.32 Å. One Ge lies on a 4-fold site of Si, with 5 C at 1.92 to 2.32 Å. Those two atoms are 2.32 Å apart. Of the host's other atoms, these have drawn apart: Si–C from 1.89 to 2.82 Å. Its largest moments, in μB, are 0.48 on C and 0.11 on C."}}, {"method": "HSE06, with r²SCAN's change to the finer mesh in its energy", "charge": -2, "stable_for_fermi_levels_eV": [2.84, 3.14], "net_spin_μB": 0, "structure": "One C lies between the sites, with 1 C at 1.45 Å and 3 Si at 1.69 to 1.95 Å. One Ge lies on a 4-fold site of Si, with 4 C at 1.86 to 1.97 Å. Those two atoms are 2.90 Å apart. Of the host's other atoms, these have drawn apart: Si–C from 1.89 to 2.83 Å.", "energy_eV": {"HSE06": -3897.018}, "of_which_Kumagai_Oba_correction_eV": 0.455, "nearest_atoms": ["C -0.10 -0.27 1.42", "Ge 0.10 0.27 -1.42", "C 0.15 0.71 0.38", "Si 0.06 -1.95 1.32", "Si 0.07 0.10 3.28", "Si -1.45 1.12 1.18", "C 0.10 2.11 -2.06", "C 1.68 -0.73 -2.02", "C -1.49 -0.73 -2.00", "Si 1.69 1.24 1.12", "C 0.09 -1.85 3.22", "C -1.51 1.17 3.08"], "next_state_found": {"method": "HSE06, with r²SCAN's change to the finer mesh in its energy", "higher_by_eV": {"HSE06": 0.09}, "net_spin_μB": 0, "structure": "One C lies between the sites, with 1 C at 1.46 Å and 3 Si at 1.69 to 1.91 Å. One Ge lies on a 4-fold site of Si, with 5 C at 1.88 to 2.43 Å. Those two atoms are 2.43 Å apart. Of the host's other atoms, these have drawn apart: Si–C from 1.89 to 2.80 Å."}}], "search": {"charges_tried": [-4, -3, -2, -1, 0, 1, 2, 3, 4], "r2SCAN_relaxations_in_the_small_cell": 601, "r2SCAN_relaxations_in_the_main_cell": 57, "HSE06_relaxations": 32}, "host_crystal": {"lattice": "relaxed in r²SCAN", "primitive_cell_Å": ["3.0775 0.0000 0.0000", "-1.5388 2.6652 0.0000", "0.0000 0.0000 10.0765"], "atoms_Å": ["Si 0.0000 0.0000 10.0762", "Si 0.0000 0.0000 5.0380", "Si 0.0000 1.7768 2.5194", "Si 1.5388 0.8884 7.5577", "C 0.0000 0.0000 1.8885", "C 0.0000 0.0000 6.9268", "C 0.0000 1.7768 4.4143", "C 1.5388 0.8884 9.4526"], "static_permittivity_in_r2SCAN_xx_yy_zz": [9.7, 9.7, 10.4], "supercells": {"small": {"atoms": 96, "nearest_image_Å": 10.7}, "main": {"atoms": 160, "nearest_image_Å": 12.3, "matrix": [[0, 4, 0], [2, -1, -1], [-5, -2, 0]], "k_point": [0.188, 0.145, 0.25]}, "large": {"atoms": 320, "nearest_image_Å": 15.9}}}, "notes_on_the_results": {"notes_with_values_in_HSE06_unless_they_name_another_method": ["Ge_Si–C_i(0) has another spin within 0.1 eV, so its spin is undecided.", "C_i(0) has another spin within 0.1 eV, so its spin is undecided."]}, "run_times": ["search of many r²SCAN relaxations, four at a time, in the small cell, 13 runs (96 to 97 atoms): 697 to 1,839 s each on 16 vCPUs (AMD EPYC, Intel Xeon).", "r²SCAN relaxation, in the main cell, 58 runs: 28 to 157 s each on 8 vCPUs (AMD EPYC, Intel Xeon).", "HSE06 band edges, in the primitive cell (8 atoms): 8 s on 32 vCPUs (AMD EPYC).", "r²SCAN band edges, in the primitive cell, 2 runs (8 atoms): 6 to 10 s each on 32 vCPUs (AMD EPYC).", "HSE06 relaxation, in the main cell, 33 runs: 5 to 10 s each on one H100.", "r²SCAN single point, in the main cell on 2×2×2 k-points, 43 runs: 23 to 85 s each on 16 vCPUs (AMD EPYC, Intel Xeon).", "r²SCAN single point, in the main cell, 19 runs: 19 to 51 s each on 8 vCPUs (AMD EPYC).", "r²SCAN relaxation, in the large cell: 31 s on 32 vCPUs (AMD EPYC).", "r²SCAN relaxation, in the large cell, 5 runs: 5 to 7 s each on one H100."]}